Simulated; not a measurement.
{"fragment": "CCCHCHCHCO", "formula": "C6H3O", "face": "Ir(100)", "about": "Part of a network of reactions for the thermal atomic layer deposition of Ir on itself. The slab was cut from the crystal at rev-vdW-DF2's lattice (a = 3.859 Å), and is 7.7 Å thick, with its lowest 60% of atoms held. In rev-vdW-DF2 its surface energy is 22% above that of the lowest face that was tried, (111). In rev-vdW-DF2's tests of this slab with Cl, CO and an adatom, a finer k-mesh than the energies' moved an energy of adsorption by up to 0.009 eV (0.5%), a wider cell (where the site was the same) by 0.02 eV (0.9%), and more held layers by 0.06 eV (3.3%), where the percentages are of those energies' mean size. This face is as it was cut. A real clean Ir(100) takes on a denser, nearly hexagonal top layer, which many adsorbates undo, and which wasn't calculated.", "method": "Plane-wave PAW DFT. rev-vdW-DF2 made the structures and vibrations, from starts that learned potentials proposed, and r²SCAN+rVV10, optB88-vdW and RPBE are single points on those structures. optB88-vdW is close kin to rev-vdW-DF2, so their agreement shows little, and RPBE has no dispersion, so it binds large fragments too weakly. A star marks what is adsorbed. Each fragment is alone in its cell on a clean face, where a film that grows is crowded and rough. Energies are electronic, with no zero-point energy unless they say so. The slab is Ir80, with its lowest 48 atoms held, in a cell of 1.19 nm² by 25 Å, with a dipole correction. Its k-mesh is 2×2 shifted for structures and 3×3 shifted for energies, which are extrapolated from a Gaussian smearing of 0.2 eV. Each energy had a search for lower electronic states. rev-vdW-DF2's also tested for a magnet, and the other methods have spin only where it found one. Free molecules and solids were relaxed in rev-vdW-DF2 too, in cells and meshes of their own, and each method has one cutoff for them and the slab. Atoms count as bonded within 1.22 times the sum of their covalent radii plus 0.1 Å, and hollows of different stacking aren't told apart. Wavenumbers are with the slab held still, so by the reduced mass the stretch of a bond to one of its atoms is too low, by up to about half where that atom is much the lighter.", "search": "The learned potential PET-MAD relaxed 112 starts, which were made by docking it at random sites. It then tried 96 changes to the lowest. Another learned potential relaxed 144 more starts. DFT relaxed 5 of the proposed structures.", "known_errors": ["Against 9 binding energies of H, O and small molecules on Ru, Rh and Ir, derived from measurements, the mean absolute error was 0.33 eV (29% of the mean size) in rev-vdW-DF2, 0.49 (43%) in r²SCAN+rVV10, 0.33 (29%) in optB88-vdW and 0.29 (25%) in RPBE. In rev-vdW-DF2, all of them were too strong. RPBE's error is mostly that of NH₃ and two alkanes, which it binds too weakly or not at all. In rev-vdW-DF2, 7 differences between them of over 0.2 eV (0.61 on average) were 25% off, and 100% had the right sign. So rev-vdW-DF2 missed our pass mark (0.2 eV and 25%, with differences under 50% off and 85% right in sign). Trends between faces are barely tested. No measured case had a halogen, a precursor or a large ligand, or was on Mo or a compound.", "A random 75 early fragments were searched again, about three times as hard and from another seed. In rev-vdW-DF2 that found a state over 0.1 eV lower (3% of a mean formation energy) in 6 of them, by at most 0.8 eV. The larger ones among them had had about 50 to 65 starts on PET-MAD, where later ones have 112."], "first_starts_that_became_something_else_on_PET-MAD": {"cyclo[C(O)CCCHCHCH]*": 2, "cyclo[C(C)CH(CO)CHCH]*": 1, "CHCHCHCC* + CO*": 1}, "formation_energy_eV": {"reaction": "6 CH4(g) + H2O(g) → CCCHCHCHCO* + 11.5 H2(g)", "rev-vdW-DF2": 5.5, "r²SCAN+rVV10": 6.03, "optB88-vdW": 5.69, "RPBE": 8.05, "range": "2.55 eV, 40% of their mean size (0.53 eV without RPBE)", "signs": "agree"}, "in_rev-vdW-DF2": {"bonded": "C to 2 Ir (×3); C to 1 Ir (×3); O to 2 Ir", "bonds_to_the_slab_Å": {"C1–Ir(s)": [1.97, 2.0], "C2–Ir(s)": [2.04, 2.14], "C3–Ir(s)": [2.2], "C5–Ir(s)": [2.34], "C7–Ir(s)": [2.16], "C9–Ir(s)": [2.01, 2.14], "O10–Ir(s)": [2.21, 2.27]}, "own_bonds_Å": {"C1–C2": 1.42, "C2–C3": 1.43, "C3–C5": 1.49, "C5–C7": 1.49, "C7–C9": 1.44, "C9–O10": 1.37}, "bader_charge_e": -1.06, "bader_charges_e": {"C1": -0.27, "C2": -0.25, "C3": -0.04, "C5": -0.06, "C7": -0.07, "C9": 0.36, "O10": -0.95}, "work_function_eV": {"clean": 5.81, "with_it": 5.12}, "d_band_centre_of_the_bonded_atoms_when_clean_eV": -2.02, "largest_move_of_a_slab_atom_Å": 0.18, "wavenumbers_cm-1": "176 220 275 322 344 377 417 462 476 488 509 545 575 598 708 809 836 865 905 966 1034 1093 1162 1228 1281 1332 1385 3032 3042 3049", "poses_and_their_eV_above_it_on_the_structures_mesh": [["C to 2 Ir (×3); C to 1 Ir (×3); O to 2 Ir", 0.0], ["C to 2 Ir (×2); C to 1 Ir (×4)", 0.29], ["C to 2 Ir (×3); C to 1 Ir (×3); O to 2 Ir", 0.51]], "structure_Å": "C1 0.00 0.00 1.23; C2 0.09 -1.39 1.52; C3 -0.73 -2.40 2.10; H4 -1.51 -2.13 2.82; C5 -0.29 -3.82 2.09; H6 -0.85 -4.46 2.78; C7 1.17 -4.12 2.09; H8 1.53 -4.88 2.79; C9 2.13 -3.25 1.44; O10 3.48 -3.30 1.64; Ir(s) -1.35 0.90 0.11; Ir(s) 1.41 0.86 0.10; Ir(s) -1.41 -1.89 0.07; Ir(s) 1.53 -1.84 0.14; Ir(s) -1.25 -4.57 0.10; Ir(s) 1.43 -4.70 0.03; Ir(s) 4.18 -1.83 0.05; Ir(s) 4.18 -4.67 0.05"}, "run_times": ["a search for a fragment's poses with the learned potential PET-MAD (90 atoms): 1,007 s on 16 vCPUs (Intel Xeon).", "relaxations with a learned potential, and not DFT (90 atoms): 25 s on one shared H100.", "rev-vdW-DF2 relaxation of a slab, 6 runs (80 to 90 atoms): 58 to 393 s each on 16 vCPUs (AMD EPYC, Intel Xeon).", "rev-vdW-DF2 single point on a slab, with a search for lower electronic states, 3 runs (80 to 90 atoms): 29 to 641 s each on 16 vCPUs (AMD EPYC).", "r²SCAN+rVV10 single point on a slab, with a search for lower electronic states, 2 runs (80 to 90 atoms): 193 to 225 s each on 16 vCPUs (AMD EPYC).", "optB88-vdW single point on a slab, with a search for lower electronic states, 2 runs (80 to 90 atoms): 49 to 120 s each on 16 vCPUs (AMD EPYC).", "RPBE single point on a slab, with a search for lower electronic states, 2 runs (80 to 90 atoms): 56 to 65 s each on 16 vCPUs (AMD EPYC, Intel Xeon).", "rev-vdW-DF2 force constants of an adsorbate by finite differences in the DFT code, 2 runs (90 atoms): 723 to 1,097 s each on 16 vCPUs (AMD EPYC, Intel Xeon)."]}